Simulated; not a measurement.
{"title": "MeOH replacing Cl on (*Ge)₂(*GeCl)GeCl, on Ge(100)-(2×1), with one Cl on each dimer atom", "sort": "exchange of an end group", "process": "chemical etching, by neutral molecules or atoms in a vacuum, with no ions, light or solvent", "equation": "(*Ge)₂(*GeCl)GeCl + MeOH(g) → (*Ge)₂(*GeCl)Ge(OCH₃) + HCl(g)", "notation": "A star marks an atom that is bound to the rest of the solid, a dot a dangling bond, and (g) one molecule or atom in the gas.", "surface": "Ge(100)-(2×1), with one Cl on each dimer atom.", "molecules": ["MeOH, methanol"], "series": [{"series": "A molecule breaks one of a surface atom's bonds (the proton's relay: none; the surface: Ge(100)-(2×1), with one Cl on each dimer atom; the site: 1; the bond: to Cl; the atom's end groups: Cl; the atom's bonds to the solid: 3)", "what_changes": "the etchant", "here": "MeOH"}, {"series": "A molecule breaks one of a surface atom's bonds (the etchant: MeOH; the proton's relay: none; the atom's end groups: Cl; the atom's bonds to the solid: 3; the kind of bond: an end group's)", "what_changes": "the surface and its site", "here": "Ge(100)-(2×1), with one Cl on each dimer atom; site 1; (*Ge)₂(*GeCl)GeCl; bond to Cl"}, {"series": "A molecule breaks one of a surface atom's bonds (the etchant: MeOH; the proton's relay: none; the surface: Ge(100)-(2×1), with one X on each dimer atom; the site: 1; the bond: to X; the atom's end groups: X; the atom's bonds to the solid: 3)", "what_changes": "the halogen X", "here": "Cl"}], "method": {"slab": "The slab was cut from the bulk crystal, with 7 atomic layers and an H-capped back. The lowest 2 layers and their H are held. For this record DFT relaxed all but the 32 held atoms of the slab's 80 (Ge₅₆H₁₆Cl₈), in a periodic cell of 11.31 by 11.31 Å at 90° (1.28 nm²) that is 27.5 Å high. The cell's sides and the held atoms' places were set beforehand, with our DFT code, another plane-wave PAW code.", "dft": "Plane-wave PAW DFT in VASP 6.6.1, with a cutoff of 500 eV, a 2×2 mesh of k-points shifted from Γ by 0.5 and 0.5 of a step, Gaussian smearing of 0.01 eV and a dipole correction. Each gas is one molecule in a box, at the same cutoff. The PAW datasets are VASP's C_GW_new, Cl_h, Ge_GW, Ge_d, H_GW and O_GW_new, whose projectors are applied in real space on slabs. Of an element's two, the one with the d shell as valence is for its atoms in the bonds that the search named, those that leave, those bound to N, O or F before the step, and a gas's. Structures were converged on r²SCAN+rVV10's own forces, to 0.03 eV/Å unless a doubt says otherwise, by our optimiser, in which a learned potential only chooses the next point. Each energy is then a single point from a fresh start, with its total moment held at a whole number. Where a closed shell on a slab had orbitals that polarise easily, or a narrow gap, a start with opposed moments was tried too, and a triplet if that won, if the gap was narrow or, in r²SCAN+rVV10, if one atom had filled and empty levels close together. A molecule with a small gap was tried at other total moments. Other methods began from r²SCAN+rVV10's moments, and on a slab kept an open shell's total. The lowest state is given, and that search can miss a lower one. The values in HSE06-D3(BJ), rev-vdW-DF2 and RPBE are such single points on r²SCAN+rVV10's structures, and not those methods' own minima or saddles. RPBE has no dispersion term, so can put a state that dispersion binds, as it does a large adsorbed molecule, far too high. Short launches in RPBE start each run, seed its spins, and print the charges of r²SCAN+rVV10's orbitals, which they then hold still. Their energies and forces, of which VASP can warn, aren't used. HSE06's exact exchange is on VASP's coarser grid (PRECFOCK = Fast), which by an estimate puts about 1% of such cases off by 0.02 to 0.05 eV, or over 10% of a small value.", "search": "Paths were searched with the potential PET-MAD (PET-MAD-S 1.6, learned from r²SCAN without spin), with D3(BJ) added. From 1 choice of reacting atoms it relaxed 112 poses with the bonds half made, tried to climb from 17 of them to saddles, and drove the bonds from 10 other starts, and found 15 paths, repeats included. 2 of the lowest paths were then tried in DFT. The record gives one that runs downhill from the gas if there is one, and otherwise the lowest, preferring those without side reactions. Each saddle has a negative curvature in DFT, and was followed down on both sides. A lower path, or another reaction altogether, may exist. Any barrier between the gas and the path's start wasn't searched for in DFT. Beside those counts, a second search from 40 new starts, with another learned potential, offered DFT two further paths. The lowest product was also sought by a second search, from new starts.", "clusters": "A value “on a cluster” is the slab's in HSE06-D3(BJ), plus the named method's less HSE06-D3(BJ)'s on CH13ClGe4O, which is cut from each structure around the reacting atoms, with H on its 9 cut bonds. A gas is its own cluster. Those runs are PySCF's, all-electron and scalar-relativistic (X2C), with density fitting and no counterpoise correction. The functionals are in x2c-TZVPPall with added diffuse functions, and the VV10 and rVV10 terms are evaluated on densities that were converged without them. CCSD(T) is on restricted Hartree–Fock orbitals in x2c-TZVPPall, with a frozen core, and without the empty natural orbitals that MP2 and HSE06 hardly fill. MP2 adds those orbitals and the step to x2c-QZVPPall with diffuse functions, without extrapolating. Whatever the cluster leaves out, such as most of a molecule's binding by dispersion, stays the hybrid's. As a test of the cut, the change from r²SCAN+rVV10 to HSE06-D3(BJ) in the barrier differs by 0.04 eV between cluster and slab, or 6% of that value. In six steps of deposition, ωB97M-V's values on a cluster lay a mean 0.07 eV (6%) from its values on the whole slab in our DFT code, mostly binding more, and 0.19 eV (25%) for one adsorption.", "zero_point_terms": "They are harmonic, from the vibrations of 11 atoms at and around the reacting bonds, with all the others held. DFT's are from central differences of 0.03 Å, which soften the turning of an X–H, so that a free H₂'s or HF's reads up to about 200i cm⁻¹. "}, "known_errors": ["Where 17 saddles from the same search were set against experiments, mostly for small molecules on silicon and metals, r²SCAN+rVV10's energy from the gas was off by 0.38 eV on average (70% of their mean size), and too low in 16. Against seven measured activation energies of eliminations from silanes, halodisilanes and germanes in the gas, r²SCAN+rVV10 with zero-point terms was off by 0.18 eV on average (8%), and missed our mark on the changes between like reactions (0.28 eV off, or about 100% of their mean size). On those molecules ωB97M-V (7%) and CCSD(T) (5%) met our marks. The highest step of one atom's removal didn't predict the measured activation energies of eight whole etches of Si and SiO₂, and missed our mark. Three of those, all by halogens or their atoms, had a stage for which no path to a stable product was found, and the other five were off by 0.8 eV on average (about 80%). These checks, and any counts of repeated searches, are from calculations in our DFT code, another code. The quickest 26 of 28 steps that were searched afresh in both codes had the same sort of outcome, though in one a search found only a part of the path. Their r²SCAN+rVV10 barriers and other energies differed by a mean 0.018 eV (under 2%), and by at most 0.05 eV but for two reaction energies (0.13 and 0.28 eV), whose searches probably found different products. The other 2 weren't compared.", "In a random 44 steps with a whole barrier, a harder search from another seed moved that by a mean 0.04 eV (3%), and lowered no highest saddle by over 0.05 eV, but in two it found only a barrier 0.3 or 0.5 eV (5 or 48%) higher. Of eight with a partial or stray path, it lowered one by 1.05 eV (75% of those barriers' mean). Of 11 with no barrier, it gave a saddle in one. ", "Energies are electronic ones, extrapolated to no smearing, with no zero-point, thermal or entropy terms and no spin–orbit coupling. They hold for this slab and coverage, and the slab's size wasn't varied for this case."], "doubts": ["Some of these results are doubtful; see the notes after them."], "reacting_bonds": {"mechanism_searched": "The reacting Ge atom gains OCH₃, and the Cl atom from which it parts gains H.", "site_and_mechanism": "directly", "bonds_to_form": ["Ge49–O82", "Cl73–H86"], "bonds_to_break": ["O82–H86", "Ge49–Cl73"]}, "outcome": "Two saddles were found on the path. The step's largest rise is from the adsorbed complex to the products apart.", "values": [{"quantity": "barrier", "definition": "The energy of saddle 2 less that of the adsorbed complex. It's the path's largest rise from a minimum to a later saddle. The path itself starts 0.06 eV above the latter, and no barrier between those two was calculated. Each method takes its own largest such value, among the sound states that it calculated, so in RPBE it's from the adsorbed complex to saddle 1.", "eV": {"r²SCAN+rVV10": 0.7, "CCSD(T) on a cluster": 0.66, "HSE06-D3(BJ)": 0.7, "rev-vdW-DF2": 0.69, "RPBE": 0.72, "ωB97M-V on a cluster": 0.73}, "agreement": "The slab's 3 methods with dispersion span 0.01 eV, or 1% of r²SCAN+rVV10's value.", "zero_point_term_to_add_eV": {"r²SCAN+rVV10": -0.1}}, {"quantity": "saddle's energy from the gas", "definition": "The energy of saddle 2 less that of the reactants apart. It's negative where the saddle lies below the gas's level. Each method takes its own largest such value, among the sound states that it calculated, so in RPBE it's from the reactants apart to saddle 1.", "eV": {"r²SCAN+rVV10": 0.3, "CCSD(T) on a cluster": 0.36, "HSE06-D3(BJ)": 0.41, "rev-vdW-DF2": 0.32, "RPBE": 1.1, "ωB97M-V on a cluster": 0.4}, "agreement": "The slab's 3 methods with dispersion agree on the sign, and span 0.11 eV, or 37% of r²SCAN+rVV10's value. RPBE, without dispersion, has the same sign as r²SCAN+rVV10.", "zero_point_term_to_add_eV": {"r²SCAN+rVV10": -0.05}}, {"quantity": "reverse barrier", "definition": "The energy of saddle 2 less that of the path's end. It's the largest such rise on the way back from the path's end. Each method takes its own largest such value, among the sound states that it calculated, so in RPBE it's from the path's end to saddle 1.", "eV": {"r²SCAN+rVV10": 0.13, "CCSD(T) on a cluster": 0.18, "HSE06-D3(BJ)": 0.13, "rev-vdW-DF2": 0.13, "RPBE": 0.43, "ωB97M-V on a cluster": 0.17}, "agreement": "The slab's 3 methods with dispersion span 0.00 eV, or 0% of r²SCAN+rVV10's value.", "zero_point_term_to_add_eV": {"r²SCAN+rVV10": 0.01}}, {"quantity": "largest rise", "definition": "Each method's own largest rise from one state to a later one, between the reactants and the products, among the states that it calculated. In r²SCAN+rVV10 it's from the adsorbed complex to the products apart.", "eV": {"r²SCAN+rVV10": 0.84, "CCSD(T) on a cluster": 0.72, "HSE06-D3(BJ)": 0.83, "rev-vdW-DF2": 0.79, "RPBE": 1.1, "ωB97M-V on a cluster": 0.8}, "agreement": "The slab's 3 methods with dispersion span 0.05 eV, or 6% of r²SCAN+rVV10's value.", "zero_point_term_to_add_eV": {"r²SCAN+rVV10": -0.16}}, {"quantity": "adsorption energy", "definition": "The energy of the adsorbed complex less that of the reactants apart. It's negative where the gas binds, before it reacts. Only places near the reacting sites were searched.", "eV": {"r²SCAN+rVV10": -0.4, "CCSD(T) on a cluster": -0.3, "HSE06-D3(BJ)": -0.3, "rev-vdW-DF2": -0.37, "RPBE": 0.39, "ωB97M-V on a cluster": -0.33}, "agreement": "The slab's 3 methods with dispersion agree on the sign, and span 0.10 eV, or 25% of r²SCAN+rVV10's value. RPBE, without dispersion, has the opposite sign to r²SCAN+rVV10.", "zero_point_term_to_add_eV": {"r²SCAN+rVV10": 0.05}}, {"quantity": "reaction energy", "definition": "The energy of the products apart less that of the reactants apart. It's negative where the step releases energy. The surface after was relaxed from this path's end, and may not be in its lowest form.", "eV": {"r²SCAN+rVV10": 0.44, "CCSD(T) on a cluster": 0.41, "HSE06-D3(BJ)": 0.53, "rev-vdW-DF2": 0.42, "RPBE": 0.57, "ωB97M-V on a cluster": 0.47}, "agreement": "The slab's 3 methods with dispersion agree on the sign, and span 0.11 eV, or 25% of r²SCAN+rVV10's value. RPBE, without dispersion, has the same sign as r²SCAN+rVV10.", "zero_point_term_to_add_eV": {"r²SCAN+rVV10": -0.1}}, {"quantity": "reaction energy before anything leaves", "definition": "The energy of the path's end less that of the reactants apart.", "eV": {"r²SCAN+rVV10": 0.17, "CCSD(T) on a cluster": 0.18, "HSE06-D3(BJ)": 0.28, "rev-vdW-DF2": 0.19, "RPBE": 0.68, "ωB97M-V on a cluster": 0.23}, "agreement": "The slab's 3 methods with dispersion agree on the sign, and span 0.11 eV, or 65% of r²SCAN+rVV10's value. RPBE, without dispersion, has the same sign as r²SCAN+rVV10.", "zero_point_term_to_add_eV": {"r²SCAN+rVV10": -0.05}}, {"quantity": "desorption energy of what leaves", "definition": "The energy of the products apart less that of the path's end. It includes the surface's relaxation afterwards, and no barrier to it was searched for.", "eV": {"r²SCAN+rVV10": 0.26, "CCSD(T) on a cluster": 0.23, "HSE06-D3(BJ)": 0.25, "rev-vdW-DF2": 0.23, "RPBE": -0.1, "ωB97M-V on a cluster": 0.24}, "agreement": "The slab's 3 methods with dispersion agree on the sign, and span 0.03 eV, or 12% of r²SCAN+rVV10's value. RPBE, without dispersion, has the opposite sign to r²SCAN+rVV10.", "zero_point_term_to_add_eV": {"r²SCAN+rVV10": -0.05}}], "rate_constants": {"about": "log₁₀ of rates in s⁻¹ over one saddle at one site, by harmonic transition-state theory. Each takes its method's energies, and r²SCAN+rVV10's quantum vibrations of the atoms that the zero-point terms cover, with those under 50 cm⁻¹ raised to that. The spread is that of the methods with dispersion. It isn't the whole error, since tunnelling, other paths, anharmonic motion and the other atoms' entropy are left out. None is given where a barrier is too low for the theory, or from a molecule that the method binds by under 3kT. They haven't been checked against measurements, and aren't rates of growth or etching.", "tables": [{"of": "From the gas over saddle 2. It's for a free site and an ideal gas at 1 Torr, and holds while adsorbed molecules mostly desorb again. None is given where they would mostly fill the site. The products lie above this saddle, so the whole step can be far slower. In RPBE another of the path's rises is larger, so there the step can be slower than this.", "rates": [{"celsius": 25, "log10_per_second": {"r²SCAN+rVV10": -3.5, "CCSD(T) on a cluster": -4.4, "HSE06-D3(BJ)": -5.2, "rev-vdW-DF2": -3.8, "RPBE": -15.8, "ωB97M-V on a cluster": -5.1}, "spread_in_decades": 1.7}, {"celsius": 250, "log10_per_second": {"r²SCAN+rVV10": -1.5, "CCSD(T) on a cluster": -2.0, "HSE06-D3(BJ)": -2.5, "rev-vdW-DF2": -1.7, "RPBE": -8.5, "ωB97M-V on a cluster": -2.5}, "spread_in_decades": 1.0}, {"celsius": 600, "log10_per_second": {"r²SCAN+rVV10": -0.3, "CCSD(T) on a cluster": -0.6, "HSE06-D3(BJ)": -0.9, "rev-vdW-DF2": -0.4, "RPBE": -4.5, "ωB97M-V on a cluster": -0.8}, "spread_in_decades": 0.6}]}, {"of": "From the adsorbed complex over saddle 2. The molecule can desorb instead, so this doesn't rank gases by how readily they react. The products lie above this saddle, so the whole step can be far slower.", "rates": [{"celsius": 25, "log10_per_second": {"r²SCAN+rVV10": 2.0, "CCSD(T) on a cluster": 2.7, "HSE06-D3(BJ)": 1.9, "rev-vdW-DF2": 2.1, "RPBE": null, "ωB97M-V on a cluster": 1.5}, "spread_in_decades": 1.2}, {"celsius": 250, "log10_per_second": {"r²SCAN+rVV10": 6.3, "CCSD(T) on a cluster": 6.7, "HSE06-D3(BJ)": 6.3, "rev-vdW-DF2": 6.4, "RPBE": null, "ωB97M-V on a cluster": 6.1}, "spread_in_decades": 0.6}, {"celsius": 600, "log10_per_second": {"r²SCAN+rVV10": 8.7, "CCSD(T) on a cluster": 8.9, "HSE06-D3(BJ)": 8.6, "rev-vdW-DF2": 8.7, "RPBE": null, "ωB97M-V on a cluster": 8.5}, "spread_in_decades": 0.4}]}, {"of": "Backwards from the path's end over saddle 2. The molecule can desorb instead, so this doesn't rank gases by how readily they react.", "rates": [{"celsius": 25, "log10_per_second": {"r²SCAN+rVV10": 9.4, "CCSD(T) on a cluster": 8.5, "HSE06-D3(BJ)": 9.4, "rev-vdW-DF2": 9.3, "RPBE": null, "ωB97M-V on a cluster": 8.7}, "spread_in_decades": 0.9}, {"celsius": 250, "log10_per_second": {"r²SCAN+rVV10": 10.2, "CCSD(T) on a cluster": 9.8, "HSE06-D3(BJ)": 10.3, "rev-vdW-DF2": 10.2, "RPBE": null, "ωB97M-V on a cluster": 9.9}, "spread_in_decades": 0.5}]}]}, "notes": ["Where two minima follow each other on the path, the saddle between them wasn't located. They can differ in conformation or in bonding.", "A separate search over sites and conformers found no product of this equation alone that lies more than 0.05 eV below this path's."], "states": {"about": "All of these are r²SCAN+rVV10's, unless a key names another method. An atom's number is its place in the cell, and a bonded neighbour is any atom within about 1.3 times the sum of the covalent radii, which at a saddle can be a mere contact. Energies count from the surface before the step, with any arriving gas far away. An imaginary wavenumber is from DFT's curvature along a direction that the optimiser's model gave, so its size is roughly a lower limit. Stiff vibrations are the harmonic ones above 1300 cm⁻¹, of the atoms around the reacting bonds alone. A slab's gap and edges are those of the whole thin slab at its k-points, surface states and underside included, so they aren't the material's own. Those points omit Γ, so they can overstate even the slab's gap, and serve only to compare states. Where a molecule has no bound empty level, its LUMO is a state of its box. The dipole is the whole cell's, and is positive where its positive end is on top. Bader's charges are left out where their basins were doubtful, and on a slab with covalent bonds between like atoms, where their signs can mislead. Hirshfeld's are on another scale, and are usually several times smaller. ", "in_order": [{"state": "the surface before the step", "is": "a minimum", "lengths_Å": {"Ge49–Cl73": 2.15}, "bonded_neighbours_Å": {"Ge49": "Cl73 2.15, Ge41 2.45, Ge42 2.45, Ge52 2.52", "Cl73": "Ge49 2.15"}, "hirshfeld_charges_e": {"Ge49": 0.12, "Cl73": -0.11}, "gap_eV": {"r²SCAN+rVV10": 1.32, "HSE06-D3(BJ)": 1.69}, "band_edges_from_the_vacuum_eV": {"r²SCAN+rVV10": {"highest_filled": -6.41, "lowest_empty": -5.1}, "HSE06-D3(BJ)": {"highest_filled": -6.68, "lowest_empty": -5.0}}, "dipole_e_Å": -1.15}, {"state": "the arriving gas", "is": "a molecule of CH₄O", "lengths_Å": {"O82–H86": 0.96}, "stiff_vibrations_per_cm": [1369, 1464, 1487, 1501, 2985, 3039, 3116, 3801], "bonded_neighbours_Å": {"O82": "H86 0.96, C81 1.42", "H86": "O82 0.96"}, "hirshfeld_charges_e": {"O82": -0.24, "H86": 0.16}, "homo_lumo_gap_eV": {"r²SCAN+rVV10": 6.37, "HSE06-D3(BJ)": 7.04}}, {"state": "the adsorbed complex", "is": "a minimum off the path, the lowest that was found with the gas whole, which may lie at another site", "energy_eV": -0.4, "lengths_Å": {"O82–H86": 0.97, "H86–Cl80": 2.53, "H86–Cl73": 2.55}, "stiff_vibrations_per_cm": [1414, 1455, 1477, 1492, 3008, 3078, 3156, 3691], "bonded_neighbours_Å": {"Cl73": "Ge49 2.17", "Cl80": "Ge56 2.18", "O82": "H86 0.97, C81 1.44", "H86": "O82 0.97"}, "hirshfeld_charges_e": {"Cl73": -0.1, "Cl80": -0.1, "O82": -0.21, "H86": 0.1}, "gap_eV": {"r²SCAN+rVV10": 1.28, "HSE06-D3(BJ)": 1.65}, "dipole_e_Å": -0.87}, {"state": "the path's start", "is": "a minimum", "energy_eV": -0.34, "lengths_Å": {"Ge49–O82": 2.96, "Cl73–H86": 3.31, "O82–H86": 0.97, "Ge49–Cl73": 2.16}}, {"state": "saddle 1", "is": "a saddle", "energy_eV": 0.09, "lengths_Å": {"Ge49–O82": 2.02, "Cl73–H86": 2.09, "O82–H86": 0.99, "Ge49–Cl73": 2.67}, "angles_deg": {"H86–O82–Ge49": 98, "Cl73–Ge49–O82": 72, "O82–H86–Cl73": 127, "Ge49–Cl73–H86": 58}, "stiff_vibrations_per_cm": [1388, 1448, 1470, 1489, 3050, 3156, 3165, 3273], "bonded_neighbours_Å": {"Ge49": "O82 2.02, Ge42 2.43, Ge41 2.45, Ge52 2.55, Cl73 2.67", "Cl73": "Ge49 2.67", "O82": "H86 0.99, C81 1.46, Ge49 2.02", "H86": "O82 0.99"}, "hirshfeld_charges_e": {"Ge49": 0.17, "Cl73": -0.22, "O82": -0.11, "H86": 0.13}, "gap_eV": {"r²SCAN+rVV10": 1.3, "HSE06-D3(BJ)": 1.67}, "dipole_e_Å": -0.73}, {"state": "intermediate 1", "is": "a minimum", "energy_eV": 0.09, "lengths_Å": {"Ge49–O82": 1.98, "Cl73–H86": 1.92, "O82–H86": 1.01, "Ge49–Cl73": 2.91}}, {"state": "intermediate 2", "is": "a minimum", "energy_eV": -0.01, "lengths_Å": {"Ge49–O82": 1.92, "Cl73–H86": 1.75, "O82–H86": 1.06, "Ge49–Cl73": 3.49}}, {"state": "saddle 2", "is": "a saddle", "energy_eV": 0.3, "lengths_Å": {"Ge49–O82": 1.8, "Cl73–H86": 1.32, "O82–H86": 1.63, "Ge49–Cl73": 4.29}, "angles_deg": {"H86–O82–Ge49": 127, "Cl73–Ge49–O82": 33, "O82–H86–Cl73": 175, "Ge49–Cl73–H86": 18}, "stiff_vibrations_per_cm": [1462, 1467, 1481, 2327, 3013, 3099, 3118], "bonded_neighbours_Å": {"Ge49": "O82 1.80, Ge42 2.44, Ge41 2.47, Ge52 2.52", "Cl73": "H86 1.32", "O82": "C81 1.44, Ge49 1.80", "H86": "Cl73 1.32"}, "hirshfeld_charges_e": {"Ge49": 0.18, "Cl73": -0.16, "O82": -0.19, "H86": 0.06}, "gap_eV": {"r²SCAN+rVV10": 1.33, "HSE06-D3(BJ)": 1.7}, "dipole_e_Å": -1.08}, {"state": "the path's end", "is": "a minimum", "energy_eV": 0.17, "lengths_Å": {"Ge49–O82": 1.79, "Cl73–H86": 1.3, "O82–H86": 1.95, "Ge49–Cl73": 4.85}, "stiff_vibrations_per_cm": [1460, 1464, 1482, 2723, 2998, 3086, 3119], "bonded_neighbours_Å": {"Ge49": "O82 1.79, Ge42 2.44, Ge41 2.47, Ge52 2.53", "Cl73": "H86 1.30", "O82": "C81 1.44, Ge49 1.79", "H86": "Cl73 1.30"}, "hirshfeld_charges_e": {"Ge49": 0.19, "Cl73": -0.12, "O82": -0.21, "H86": 0.07}, "gap_eV": {"r²SCAN+rVV10": 1.33, "HSE06-D3(BJ)": 1.69}, "dipole_e_Å": -1.17}, {"state": "the surface after the step", "is": "a minimum", "lengths_Å": {"Ge49–O82": 1.77}, "stiff_vibrations_per_cm": [1459, 1470, 1481, 2993, 3068, 3108], "bonded_neighbours_Å": {"Ge49": "O82 1.77, Ge42 2.43, Ge41 2.46, Ge52 2.53", "O82": "C81 1.43, Ge49 1.77"}, "hirshfeld_charges_e": {"Ge49": 0.18, "O82": -0.23}, "gap_eV": {"r²SCAN+rVV10": 1.33, "HSE06-D3(BJ)": 1.69}, "band_edges_from_the_vacuum_eV": {"r²SCAN+rVV10": {"highest_filled": -6.18, "lowest_empty": -4.85}, "HSE06-D3(BJ)": {"highest_filled": -6.45, "lowest_empty": -4.75}}, "dipole_e_Å": -0.98}, {"state": "the leaving gas", "is": "a molecule of HCl", "lengths_Å": {"Cl73–H86": 1.28}, "stiff_vibrations_per_cm": [2972], "bonded_neighbours_Å": {"Cl73": "H86 1.28", "H86": "Cl73 1.28"}, "hirshfeld_charges_e": {"Cl73": -0.11, "H86": 0.11}, "homo_lumo_gap_eV": {"r²SCAN+rVV10": 7.8, "HSE06-D3(BJ)": 8.31}}]}, "structures": {"about": "Positions in Å of the reacting groups and the atoms that hold them, with the vacuum along +z. The minima and saddles are r²SCAN+rVV10's. The slab is periodic in its plane, so two bonded atoms may be printed a cell apart.", "the path's start": "Ge41 4.34 4.19 14.02; Ge42 7.13 6.99 14.08; Ge49 6.17 5.12 15.37; Ge52 7.96 3.31 15.33; Cl73 5.16 5.73 17.18; C81 8.14 5.14 18.78; O82 8.28 5.53 17.41; H83 7.74 5.96 19.38; H84 7.44 4.30 18.83; H85 9.11 4.83 19.18; H86 8.38 6.50 17.43", "saddle 1": "Ge41 4.28 4.17 14.05; Ge42 7.18 7.01 13.96; Ge49 6.19 5.16 15.20; Ge52 7.97 3.34 15.26; Cl73 4.51 7.11 15.91; C81 5.61 4.55 18.07; O82 6.36 5.45 17.20; H83 4.54 4.73 17.94; H84 5.88 3.53 17.79; H85 5.93 4.75 19.09; H86 5.92 6.34 17.24", "saddle 2": "Ge41 4.30 4.21 14.08; Ge42 7.15 7.03 14.08; Ge49 6.24 5.12 15.31; Ge52 8.00 3.32 15.26; Cl73 5.60 8.31 18.11; C81 5.50 4.71 18.00; O82 6.06 5.61 17.03; H83 4.41 4.85 18.05; H84 5.72 3.66 17.76; H85 5.95 4.95 18.96; H86 5.86 7.12 17.60", "the path's end": "Ge41 4.30 4.20 14.09; Ge42 7.14 7.02 14.04; Ge49 6.21 5.18 15.33; Ge52 7.96 3.35 15.29; Cl73 5.70 7.86 19.34; C81 5.38 4.72 17.93; O82 5.94 5.69 17.02; H83 4.30 4.87 18.00; H84 5.58 3.70 17.61; H85 5.84 4.88 18.91; H86 5.90 7.23 18.22"}, "notes_on_the_results": {"doubts": ["At saddle 2 none of the step's own bonds is clearly forming or breaking: each is either well beyond a bond's length or little changed by the unstable mode, in which Cl73 moves most. So it's either a very loose saddle or that of another motion on the way, such as a group's turning. Values that rest on it are this path's, and a better path may lie lower."]}, "run_times": ["search for the step's paths with the learned potential PET-MAD and D3(BJ) (86 atoms): 3,165 s on 16 vCPUs (AMD EPYC).", "starts for a second search with the learned potential PET-MAD and D3(BJ) (86 atoms): 330 s on 8 vCPUs (AMD EPYC).", "searches for saddles and their ends with a learned potential, and not DFT (86 atoms): 107 s on one shared H100.", "single points on a second search's paths with the learned potential PET-MAD and D3(BJ) (86 atoms): 139 s on 4 vCPUs (AMD EPYC).", "search for the lowest product with the learned potential PET-MAD and D3(BJ) (86 atoms): 251 s on 16 vCPUs (AMD EPYC).", "first guesses at the step's saddles with the learned potential PET-MAD and D3(BJ) (86 atoms): 426 s on 16 vCPUs (AMD EPYC).", "relaxations with a learned potential, and not DFT (84 atoms): 20 s on one shared H100.", "checks of the proposed structures with the learned potential PET-MAD and D3(BJ) (86 atoms): 28 s on 8 vCPUs (AMD EPYC).", "single points of a molecule or a capped cluster in HSE06-D3(BJ), ωB97M-V, r²SCAN+rVV10, in a triple-zeta basis, in PySCF, 8 runs (2 to 20 atoms): 10 to 308 s each on 8 vCPUs (AMD EPYC, Intel Xeon).", "CCSD(T) of a molecule or a capped cluster in a triple-zeta basis, with MP2 in a quadruple-zeta one, in PySCF, 6 runs (14 to 20 atoms): 547 to 2,830 s each on 16 vCPUs (AMD EPYC, Intel Xeon).", "CCSD(T) of a molecule or a capped cluster in a triple-zeta basis, with MP2 in a quadruple-zeta one, in PySCF, 2 runs (2 to 6 atoms): 7 to 15 s each on 8 vCPUs (AMD EPYC, Intel Xeon)."]}